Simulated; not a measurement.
{"material": "amorphous Si₀.₇Y₀.₃O₁.₁₃N₀.₄₈ on GaN", "family": "amorphous insulators on GaN and silicon carbide", "design": {"channel": "GaN", "host": "Si", "guest": "Y", "share": 0.3, "nitrogen": 0.3}, "what": "one cell of amorphous Si₀.₇Y₀.₃O₁.₁₃N₀.₄₈", "formula": "Y13N21O50Si31", "method": "Quenched from the melt with the learned potential PET-MAD, which also gave the vibrations, and relaxed with its cell in r²SCAN (our DFT code). The gap with vibrations is from one snapshot, so its difference from the gap at rest is noisy. A gap is at Γ. It passes over one filled level for every 20 anions, and up to as many empty ones that are spread over fewer than ten atoms. The optical permittivity is from r²SCAN in VASP.", "check_against_measurements": {"summary": "Barriers for holes were compared with 18 photoemission values from three groups, mostly of simple oxides on GaN. A change of insulator within one group's values was 0.63 eV off, against 1.03 eV for predicting no change, but among the metal oxides alone it was hardly better than predicting no change. Barriers for electrons failed the same check (1.6 eV off, no better than no change), and oxynitrides, the interface's own dipole and the other properties are unchecked.", "properties": {"barrier for holes": {"bar": "missed, with an error in a change of 0.63 eV, where 0.5 was allowed and predicting no change gives 1.03", "least_change_taken_as_resolved": "0.65 eV"}}, "failed": {"barrier for electrons": "an error in a change of 1.63 eV, against a bar of 0.50 and 1.60 for predicting no change"}}, "known_limit": "Against 12 measured cases on GaN and SiC, ten of this method's conduction edges were within about 0.8 eV, as often high as low. MgO's was about 3 eV too low, and that of an oxide of Al and Ti 1.5 eV too high. So a change in the barrier for electrons between insulators was no better than predicting none.", "caveats": ["By our own rule, a cell is partly crystallised if its cations' strongest Bragg peak is over half a perfect crystal's. Glassy ones have 0.15 to 0.4 of it, and some lie between.", "The hybrid's gaps of these glasses can miss those of real films by about 2 eV either way. Silica's is 9.9 eV against a measured 8.9 (Afanas'ev and Stesmans, 2000), and MgO's barriers on GaN are 2.3 eV for holes and 0.1 for electrons, against a measured 1.2 and 2.8 (Supardan and colleagues, 2019)."], "quench_ps": 13.8, "partly_crystallised": false, "density_g_cm3": 3.424, "optical_permittivity_zz": 3.184, "gap_ev": {"r2scan": 4.057, "hse06": 4.981, "dielectric_dependent_pbe0": 6.283, "dielectric_dependent_pbe0_with_vibrations": 6.153}, "cations": {"Si": {"anions_around": 4.065, "median_bond_angstrom": 1.665}, "Y": {"anions_around": 6.615, "median_bond_angstrom": 2.359}}, "largest_force_left_ev_angstrom": 0.016, "structure_from_learned_potential": {"lattice_angstrom": [[11.54, 0.0, 0.0], [0.0, 11.54, 0.0], [0.0, 0.0, 11.54]], "sites_fractional": [["N", 0.2674, 0.1802, 0.8201], ["Si", 0.5606, 0.7436, 0.7193], ["N", 0.7851, 0.3108, 0.6406], ["N", 0.9678, 0.4064, 0.7766], ["Si", 0.9134, 0.2837, 0.7099], ["O", 0.965, 0.8571, 0.1302], ["Y", 0.0448, 0.6893, 0.1966], ["Y", 0.7053, 0.4341, 0.4985], ["Si", 0.2919, 0.6907, 0.0069], ["O", 0.8266, 0.4084, 0.3441], ["O", 0.2065, 0.4191, 0.8265], ["Si", 0.7964, 0.5604, 0.018], ["O", 0.5656, 0.4004, 0.3739], ["Y", 0.5343, 0.5143, 0.9399], ["O", 0.8718, 0.2306, 0.1814], ["Y", 0.4753, 0.1745, 0.7656], ["Si", 0.1888, 0.7389, 0.6068], ["Si", 0.301, 0.3133, 0.8695], ["N", 0.43, 0.3652, 0.8154], ["Y", 0.0756, 0.7722, 0.879], ["N", 0.232, 0.0383, 0.4283], ["N", 0.3661, 0.5659, 0.0235], ["O", 0.3118, 0.7916, 0.6563], ["O", 0.8938, 0.6267, 0.6786], ["O", 0.6865, 0.577, 0.6089], ["Y", 0.7776, 0.9357, 0.4125], ["O", 0.5269, 0.759, 0.5822], ["N", 0.0055, 0.2278, 0.599], ["Si", 0.6352, 0.0349, 0.9882], ["N", 0.988, 0.9861, 0.4968], ["O", 0.8033, 0.1059, 0.526], ["Si", 0.9462, 0.4779, 0.3477], ["N", 0.1659, 0.8185, 0.4813], ["O", 0.2217, 0.6038, 0.578], ["O", 0.5173, 0.0925, 0.9305], ["O", 0.9529, 0.0444, 0.9939], ["O", 0.2093, 0.6643, 0.3199], ["Si", 0.7906, 0.6799, 0.3704], ["Y", 0.4803, 0.1955, 0.0932], ["N", 0.0339, 0.441, 0.4557], ["O", 0.3905, 0.8011, 0.3999], ["Si", 0.4876, 0.8579, 0.4893], ["Si", 0.1153, 0.3961, 0.1482], ["N", 0.913, 0.1881, 0.8202], ["Si", 0.2749, 0.9221, 0.1276], ["Si", 0.3424, 0.2852, 0.494], ["Y", 0.6584, 0.4351, 0.2142], ["O", 0.0889, 0.7679, 0.697], ["O", 0.7871, 0.0322, 0.2545], ["O", 0.6919, 0.5874, 0.3518], ["N", 0.7136, 0.1546, 0.0325], ["Si", 0.9447, 0.1203, 0.516], ["O", 0.8753, 0.7816, 0.9081], ["O", 0.635, 0.1231, 0.6898], ["Si", 0.2108, 0.054, 0.7845], ["Si", 0.0656, 0.3042, 0.4859], ["O", 0.806, 0.5482, 0.8762], ["O", 0.9826, 0.1999, 0.3917], ["O", 0.8882, 0.6359, 0.0909], ["O", 0.2081, 0.0214, 0.6371], ["Si", 0.7014, 0.1134, 0.1787], ["Si", 0.9156, 0.5442, 0.7878], ["O", 0.9212, 0.6204, 0.3533], ["Si", 0.2546, 0.7908, 0.3632], ["Si", 0.3438, 0.8237, 0.7907], ["N", 0.709, 0.7756, 0.73], ["N", 0.2767, 0.7187, 0.864], ["N", 0.2038, 0.2896, 0.4495], ["O", 0.0351, 0.58, 0.863], ["O", 0.3442, 0.8134, 0.0705], ["O", 0.6253, 0.2358, 0.4923], ["Y", 0.2501, 0.1662, 0.2874], ["O", 0.7904, 0.7892, 0.2848], ["Si", 0.0755, 0.4377, 0.881], ["Si", 0.3564, 0.4368, 0.0971], ["N", 0.2505, 0.4275, 0.2006], ["O", 0.7798, 0.4278, 0.06], ["O", 0.8647, 0.961, 0.7806], ["O", 0.2196, 0.8708, 0.2502], ["O", 0.1549, 0.6871, 0.0508], ["Si", 0.0249, 0.9777, 0.0967], ["O", 0.5122, 0.6171, 0.767], ["Si", 0.7717, 0.6822, 0.6308], ["Si", 0.7803, 0.8593, 0.8356], ["O", 0.3327, 0.049, 0.1504], ["Si", 0.7103, 0.1924, 0.5994], ["N", 0.6201, 0.2171, 0.2455], ["Si", 0.1281, 0.9599, 0.4985], ["O", 0.0267, 0.4838, 0.2265], ["O", 0.0926, 0.2669, 0.2138], ["N", 0.6941, 0.9125, 0.9402], ["O", 0.798, 0.7433, 0.5017], ["Si", 0.9805, 0.1856, 0.2467], ["O", 0.6716, 0.6233, 0.043], ["O", 0.5963, 0.013, 0.1297], ["Si", 0.9484, 0.0536, 0.8468], ["O", 0.599, 0.9088, 0.4266], ["O", 0.0369, 0.0603, 0.2121], ["O", 0.4274, 0.969, 0.5578], ["N", 0.4119, 0.2283, 0.3755], ["Y", 0.3511, 0.5224, 0.71], ["O", 0.2985, 0.9526, 0.8276], ["N", 0.0574, 0.3856, 0.0137], ["Si", 0.5539, 0.2585, 0.3681], ["O", 0.1548, 0.9458, 0.0496], ["O", 0.309, 0.3155, 0.0134], ["Si", 0.3184, 0.0533, 0.544], ["O", 0.4848, 0.8366, 0.7941], ["O", 0.0807, 0.0083, 0.818], ["N", 0.4994, 0.3958, 0.1032], ["Y", 0.8683, 0.2694, 0.9958], ["O", 0.3656, 0.1801, 0.5921], ["Y", 0.2258, 0.4964, 0.4103], ["Y", 0.7777, 0.8062, 0.088], ["O", 0.3684, 0.4149, 0.5432]]}, "structure_after_r2scan": {"lattice_angstrom": [[11.452, -0.133, -0.211], [-0.133, 11.516, -0.106], [-0.211, -0.106, 11.481]], "sites_fractional": [["N", 0.2698, 0.1758, 0.82], ["Si", 0.5617, 0.7409, 0.7194], ["N", 0.7852, 0.308, 0.6448], ["N", 0.9669, 0.4089, 0.7786], ["Si", 0.9172, 0.2828, 0.7112], ["O", 0.9626, 0.8589, 0.1341], ["Y", 0.0438, 0.6908, 0.1932], ["Y", 0.7103, 0.4278, 0.5024], ["Si", 0.2933, 0.687, 0.0111], ["O", 0.8284, 0.408, 0.3477], ["O", 0.2054, 0.4156, 0.832], ["Si", 0.7862, 0.572, 0.0047], ["O", 0.5712, 0.3925, 0.3748], ["Y", 0.5299, 0.5087, 0.9491], ["O", 0.855, 0.2417, 0.1722], ["Y", 0.476, 0.1676, 0.7765], ["Si", 0.1875, 0.7377, 0.6052], ["Si", 0.3003, 0.3102, 0.8726], ["N", 0.4309, 0.3616, 0.823], ["Y", 0.0821, 0.7797, 0.8779], ["N", 0.2274, 0.0378, 0.4261], ["N", 0.3611, 0.5607, 0.0338], ["O", 0.3128, 0.7911, 0.6582], ["O", 0.8943, 0.6238, 0.6692], ["O", 0.6813, 0.5771, 0.599], ["Y", 0.7799, 0.937, 0.4121], ["O", 0.5237, 0.7593, 0.5819], ["N", 0.0089, 0.2302, 0.6029], ["Si", 0.6444, 0.034, 0.9889], ["N", 0.9852, 0.9849, 0.4962], ["O", 0.8027, 0.101, 0.5354], ["Si", 0.9485, 0.4822, 0.352], ["N", 0.1631, 0.8159, 0.4787], ["O", 0.2211, 0.6024, 0.5785], ["O", 0.5119, 0.075, 0.9439], ["O", 0.9518, 0.0388, 0.9908], ["O", 0.2097, 0.66, 0.3181], ["Si", 0.7903, 0.6823, 0.3634], ["Y", 0.4785, 0.1932, 0.0974], ["N", 0.0373, 0.4428, 0.4603], ["O", 0.3899, 0.8049, 0.3975], ["Si", 0.4884, 0.8609, 0.4919], ["Si", 0.1043, 0.3912, 0.1558], ["N", 0.9175, 0.1894, 0.8224], ["Si", 0.275, 0.9187, 0.1308], ["Si", 0.3445, 0.2841, 0.4926], ["Y", 0.6643, 0.4268, 0.2175], ["O", 0.09, 0.7682, 0.6952], ["O", 0.8309, 0.0725, 0.2701], ["O", 0.6918, 0.587, 0.3368], ["N", 0.703, 0.1689, 0.027], ["Si", 0.9447, 0.1194, 0.5204], ["O", 0.8843, 0.7888, 0.9034], ["O", 0.6335, 0.1227, 0.6975], ["Si", 0.2126, 0.048, 0.7837], ["Si", 0.0649, 0.3047, 0.4867], ["O", 0.8096, 0.5557, 0.8662], ["O", 0.9756, 0.1993, 0.3966], ["O", 0.8812, 0.6358, 0.0905], ["O", 0.2099, 0.0177, 0.6359], ["Si", 0.7273, 0.1343, 0.1757], ["Si", 0.9195, 0.5479, 0.7828], ["O", 0.9216, 0.6244, 0.3548], ["Si", 0.252, 0.7894, 0.363], ["Si", 0.3485, 0.8197, 0.7944], ["N", 0.7116, 0.7728, 0.7253], ["N", 0.2843, 0.7126, 0.8663], ["N", 0.2024, 0.2876, 0.45], ["O", 0.0416, 0.5844, 0.8615], ["O", 0.348, 0.8126, 0.0767], ["O", 0.6224, 0.2265, 0.495], ["Y", 0.2329, 0.1684, 0.2829], ["O", 0.789, 0.7946, 0.2818], ["Si", 0.0762, 0.442, 0.8854], ["Si", 0.3506, 0.4313, 0.1048], ["N", 0.2454, 0.4143, 0.2063], ["O", 0.7471, 0.4392, 0.0374], ["O", 0.8663, 0.9631, 0.7685], ["O", 0.2132, 0.8662, 0.2482], ["O", 0.1551, 0.689, 0.0496], ["Si", 0.0263, 0.9758, 0.0949], ["O", 0.5131, 0.6141, 0.766], ["Si", 0.7705, 0.6821, 0.6245], ["Si", 0.7863, 0.8615, 0.8282], ["O", 0.3338, 0.0469, 0.1568], ["Si", 0.7082, 0.187, 0.6043], ["N", 0.6221, 0.2074, 0.2484], ["Si", 0.1261, 0.9576, 0.4966], ["O", 0.0247, 0.4883, 0.2303], ["O", 0.0663, 0.2686, 0.2211], ["N", 0.7016, 0.9191, 0.9275], ["O", 0.7955, 0.7456, 0.4971], ["Si", 0.952, 0.1716, 0.2505], ["O", 0.6679, 0.6469, 0.0174], ["O", 0.6606, 0.9957, 0.1345], ["Si", 0.9503, 0.0538, 0.8451], ["O", 0.601, 0.9129, 0.4319], ["O", 0.0426, 0.0666, 0.2057], ["O", 0.4283, 0.9712, 0.5602], ["N", 0.4079, 0.2258, 0.3723], ["Y", 0.3494, 0.5216, 0.7116], ["O", 0.2983, 0.947, 0.831], ["N", 0.0496, 0.3901, 0.0163], ["Si", 0.5526, 0.2507, 0.3687], ["O", 0.1544, 0.9411, 0.0465], ["O", 0.3048, 0.3096, 0.0166], ["Si", 0.3189, 0.0538, 0.542], ["O", 0.4905, 0.8346, 0.7969], ["O", 0.0816, 0.0065, 0.8174], ["N", 0.4953, 0.3936, 0.1131], ["Y", 0.8576, 0.2861, 0.9821], ["O", 0.3688, 0.1817, 0.5928], ["Y", 0.2289, 0.4944, 0.4101], ["Y", 0.7707, 0.8152, 0.0818], ["O", 0.373, 0.4152, 0.544]]}, "run_times": ["r²SCAN and HSE06 on the channel's crystal in our DFT code (4 atoms): 11 s on 16 vCPUs (Intel Xeon).", "melt, quench and vibrations of the glass with PET-MAD, 6 runs (115 atoms): 2,592 to 3,062 s each on 4 vCPUs (AMD EPYC).", "r²SCAN relaxation of the glass in our DFT code, 6 runs (115 atoms): 196 to 542 s each on 16 vCPUs (Intel Xeon).", "levels of the glass in our DFT code, once with HSE06 and twice with dielectric-dependent PBE0, 6 runs (115 atoms): 278 to 469 s each on 16 vCPUs (Intel Xeon).", "melt and quench of the insulator on the channel with PET-MAD, 10 runs (298 atoms): 813 to 1,959 s each on 16 vCPUs (AMD EPYC, Intel Xeon).", "r²SCAN relaxation of the stack in our DFT code, 10 runs (388 atoms): 328 to 979 s each on 16 vCPUs (Intel Xeon)."]}